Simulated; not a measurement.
{"formula": "PbVO2(SeO3)F", "space_group": "Pbca", "property": "the gap, split-off energies, and Rashba and valley splittings of an insulator", "method": {"name": "a study of the band edges with spin–orbit coupling, starting from the crystal as relaxed in r²SCAN", "program": "dft", "settings": {"functional": "r2SCAN"}, "run_in": "r²SCAN with spin–orbit coupling", "as_run": ["The DFT code calculated the crystal again in r²SCAN with spin–orbit coupling, self-consistently and with no atom moved."], "in_general": "The DFT code finds the band edges self-consistently with spin–orbit coupling, on the ground state's structure. A Rashba or other linear coefficient is half the slope at which the spins' branches part, from where time reversal joins them. In r²SCAN, split-off energies lie typically 5% under the measurements in Carrier and Wei (arXiv:cond-mat/0403409). One giant Rashba splitting matches Sakano's photoemission (arXiv:1205.3005). The gaps are too narrow. The DFT code gives the levels and spins. Our own scripts take their differences and slopes, and take the crystal field out of a split-off energy by Hopfield's model."}, "notes": ["The DFT code calculated the crystal again in r²SCAN with spin–orbit coupling, self-consistently and with no atom moved.", "The crystal has an inversion, which with time reversal keeps every level twofold, so no band's spins are split."], "structure": {"cell": {"a": 8.159, "b": 12.974, "c": 9.848}, "sites": [["Pb", "8c", 0.1463, 0.1744, 0.2387], ["V", "8c", 0.0821, 0.5969, 0.9492], ["Se", "8c", 0.1733, 0.5884, 0.5517], ["O", "8c", 0.0463, 0.016, 0.3732], ["O", "8c", 0.1323, 0.6074, 0.3873], ["O", "8c", 0.139, 0.1515, 0.5669], ["O", "8c", 0.1766, 0.6676, 0.8386], ["O", "8c", 0.2313, 0.0409, 0.055], ["F", "8c", 0.0974, 0.7011, 0.0999]], "relaxed_in": "r²SCAN", "starting_structure": "a measured one from the Crystallography Open Database"}, "values": {"band_gap_with_spin–orbit_coupling_in_r²SCAN_in_eV": 2.98, "split-off_energy_of_the_valence_edge_in_r²SCAN_in_eV": null, "spin_splitting_at_the_valence_edge_in_r²SCAN_in_meV": 0, "linear_coefficient_of_the_valence_edge's_spin_splitting_in_r²SCAN_in_eV_Å": 0, "share_of_Rashba's_pattern_in_the_valence_edge's_spins_in_r²SCAN_in_%": 0, "share_of_the_valence_edge's_spins_on_one_axis_in_r²SCAN_in_%": null, "overall_share_of_the_valence_edge's_spins_on_one_axis_in_r²SCAN_in_%": null, "split-off_energy_of_the_conduction_edge_in_r²SCAN_in_eV": null, "spin_splitting_at_the_conduction_edge_in_r²SCAN_in_meV": 0, "linear_coefficient_of_the_conduction_edge's_spin_splitting_in_r²SCAN_in_eV_Å": 0, "share_of_Rashba's_pattern_in_the_conduction_edge's_spins_in_r²SCAN_in_%": 0, "share_of_the_conduction_edge's_spins_on_one_axis_in_r²SCAN_in_%": null, "overall_share_of_the_conduction_edge's_spins_on_one_axis_in_r²SCAN_in_%": null, "valley_splitting_of_the_valence_edge_in_r²SCAN_in_meV": 0}, "notes_on_the_results": {"notes": ["Band gap with the coupling: 2.98 eV, direct, at Γ, against 3.01 eV without it.", "Without the coupling, neither edge is a threefold level that lies clear of the other bands, so no split-off energy is given."]}, "run_times": {"this_calculation": ["r²SCAN+SOC single point with band energies (72 atoms, 12 k-points, with a search for the band edges over many further k-points): 2.7 min on 16 vCPUs (Intel Xeon)."]}}